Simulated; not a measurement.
{"formula": "ZnBeSi2N4", "space_group": "I-4", "property": "surface energy and band edges", "of": {"face": "(1 0 1)", "terminations": ["Zn, with N at 0.51 Å beneath it as cut", "N, with Si at 0.39 Å and N at 0.96 Å beneath it as cut"]}, "method": {"name": "r²SCAN on a slab", "program": "dft"}, "notes": ["The cut breaks 10.2 Zn–N (1.98 Å), 5.1 Be–N (1.82 Å) and 5.1 Si–N (1.76 Å) bonds per nm², for the two new faces together.", "The slab's two sides differ, so its energy and stress are their means, and any pair of numbers is in the order of the terminations.", "The slab is bare and stoichiometric. A learned potential (PET-OMat) chose its cut.", "The remaining notes are on the crystal's structure and ground state.", "The gap in r²SCAN is typically 20 to 30% too narrow, by our tests."], "caution": "Some of these results are doubtful; see the notes after them.", "values": {"mean_surface_energy_J_per_m2": null, "ionisation_energy_eV": null, "electron_affinity_eV": null}, "structure": {"cell": {"a": 4.24, "c": 8.256}, "sites": [["Zn", "2a", 0, 0, 0], ["Be", "2c", 0, 0.5, 0.25], ["Si", "2b", 0, 0, 0.5], ["Si", "2d", 0, 0.5, 0.75], ["N", "8g", 0.219, 0.2311, 0.6336]], "relaxed_in": "r²SCAN", "starting_structure": "a calculated one from the Open Quantum Materials Database", "slab": {"atoms": 40, "thickness_A": 18.9, "surface_cell": {"a": 4.24, "b": 5.1, "gamma": 114.6}}}, "ground_state": {"method": "r²SCAN", "program": "dft", "energy_above_hull_meV_per_atom": 51, "magnetic_order": "none"}, "notes_on_the_results": {"notes": ["As cut, the slab has an electric field inside, from a polar cut or from charge that passes between its sides, and it wasn't relaxed. Another termination of this face needn't have one. Such a field tilts a slab's levels, and makes its energy depend on its thickness. So its figures are unreliable, and none is given as a value."], "on_the_method": {"known_error": "None applies, since it gives no value."}}, "run_times": {"this_property": ["The learned potential PET-OMat, first guess at the structure, which DFT may not use (8 atoms): 8 s on 4 vCPUs (AMD EPYC).", "The learned potential PET-OMat, screening and relaxations of candidate slabs, 4 runs (at most 128 atoms): from 69 s (1 face) to 5.8 min (13 faces) on 16 vCPUs, summing to 11 min.", "r²SCAN single point, 14 runs: from 12 s (56 atoms, 6 k-points, cell with vacuum) to 3.6 min (40 atoms, 143 k-points, cell with vacuum) on 16 vCPUs, summing to 14 min.", "r²SCAN single point, 4 runs: from 8 s (8 atoms, 160 k-points) to 16 s (32 atoms, 9 k-points, cell with vacuum) on 4 vCPUs (AMD EPYC), summing to 48 s.", "r²SCAN single point, 2 runs (8 atoms): 6 s (144 k-points) and 12 s (170 k-points) on 4 vCPUs (AMD EPYC).", "r²SCAN single point, 2 runs: 14 s (8 atoms, 2,574 k-points) and 20 s (32 atoms, 16 k-points, cell with vacuum) on 16 vCPUs.", "r²SCAN relaxation in a fixed cell (32 atoms, 16 k-points, cell with vacuum, 5 steps): 28 s on 4 vCPUs (Intel Xeon 6975P-C).", "r²SCAN relaxation in a fixed cell, 3 runs (cell with vacuum, 5 steps): from 20 s (56 atoms, 8 k-points) to 40 s (88 atoms, 8 k-points) on 16 vCPUs (AMD EPYC), summing to 82 s.", "r²SCAN single point with band energies, 2 runs (cell with vacuum): 42 s (48 atoms, 16 k-points, bands at 38 k-points) and 1.8 min (88 atoms, 10 k-points, bands at 26 k-points) on 16 vCPUs (AMD EPYC).", "r²SCAN single point with band energies, 2 runs (8 atoms, bands at 1 k-point): 4 s (75 k-points) and 4 s (5×5×5 k-mesh) on 4 vCPUs (AMD EPYC).", "HSE06 single point with band energies (8 atoms, 75 k-points, bands at 3 k-points): 9 s on 16 vCPUs (AMD EPYC).", "HSE06 single point, 2 runs (cell with vacuum): 30 s (32 atoms, 9 k-points) and 57 s (56 atoms, 6 k-points) on 16 vCPUs (AMD EPYC).", "Together these used 8.4 vCPU-hours.", "These runs were for 5 cuts of its faces together."]}}